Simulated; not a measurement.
{"formula": "WSiO5", "space_group": "C2/c", "property": "Bader charges", "method": {"name": "r²SCAN, with Bader's analysis of the density", "program": "our DFT code", "known_error": "In our tests on over 100 crystals, our DFT code's and VASP's mean charges of an element differed by 0.01 e in the median, and by about 0.3 e at most, in perchlorates, where our DFT code's match a calculation with all the electrons."}, "notes": ["Sites are numbered by element in the order of the structure's list, and are given only where an element's atoms differ by 0.05 e or more.", "A Bader charge is not an oxidation state: in a salt it's usually smaller, and in an alloy it also counts how the atoms share the space.", "Our own script averages the atoms' charges, and gives any maximum of the density on a bond between two like atoms of a non-metal or metalloid to those atoms.", "The values leave out spin–orbit coupling.", "The remaining notes are on the crystal's structure and ground state.", "The gap in r²SCAN is typically 20 to 30% too narrow, by our tests."], "values": {"mean_charges_e": {"W": 3.28, "Si": 3.34, "O": -1.32}, "charges_of_unlike_sites_e": {"O1": -1.08, "O2": -1.38, "O3": -1.39}, "mean_basin_volumes_Å3": {"W": 8.5, "Si": 2.8, "O": 15.4}}, "structure": {"cell": {"a": 7.431, "b": 7.416, "c": 7.341, "beta": 119.51}, "sites": [["W", "4a", 0, 0, 0], ["Si", "4e", 0, 0.3775, 0.25], ["O", "4e", 0, 0.9345, 0.25], ["O", "8f", -0.001, 0.2457, 0.072], ["O", "8f", 0.2054, 0.5005, 0.3517]], "relaxed_in": "r²SCAN", "starting_structure": "a calculated one from the Alexandria database"}, "ground_state": {"method": "r²SCAN", "program": "our DFT code", "energy_above_hull_meV_per_atom": 62, "magnetic_order": "none"}, "run_times": {"this_property": ["Our DFT code, r²SCAN single point with Bader charges (14 atoms, 243 k-points): 4 s on 16 vCPUs (AMD EPYC)."]}}